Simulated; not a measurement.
{"formula": "Au4Al3", "space_group": "I4/mmm", "property": "phonon-limited electrical resistivity", "method": {"name": "Harmonic phonons and their coupling to the electrons by linear response in PBEsol, with spin–orbit coupling, and then the Boltzmann equation, whose result our own script scales to the converged plasma energy", "program": "dft", "known_error": "In our tests on 16 heavy metals it gave 0.6 to 1.3 times the measured resistivities, and typically 0.85 times."}, "notes": ["The mesh of phonons stands for a supercell 15 Å wide. The electrons' smearing of 0.4 eV, with which the phonons were calculated, can hide a weak charge-density wave. For the sums over the Fermi surface, the phonons and their coupling were interpolated onto a much denser mesh.", "The resistivity that is given without an axis is the inverse of the conductivity's mean over directions, the mean free path is a mean too, and the plasma energy a root mean square.", "In our tests on 19 superconductors, which were without spin–orbit coupling, λ in PBEsol missed the value inferred from experiment by a factor of 1.4 on average.", "It's in PBEsol since we don't run r²SCAN's linear response with spin–orbit coupling."], "caution": "Some of these results are doubtful; see the notes after them.", "structure": {"cell": {"a": 3.476, "c": 19.121}, "sites": [["Au", "4e", 0, 0, 0.1572], ["Au", "4e", 0, 0, 0.4289], ["Al", "2a", 0, 0, 0], ["Al", "4e", 0, 0, 0.2924]], "relaxed_in": "r²SCAN", "starting_structure": "a calculated one from the Alexandria database"}, "values": {"resistivity_300K_microohm_cm": 21, "resistivity_by_axis_300K_microohm_cm": {"a": 19, "c": 26}, "resistivity_rise_300K_percent_per_K": 0.35, "resistivity_77K_microohm_cm": 4.5, "resistivity_of_8nm_wire_along_best_of_three_axes_300K_microohm_cm": 37, "current_weighted_mean_free_path_300K_nm": 12, "drude_lifetime_300K_fs": 12, "electronic_thermal_conductivity_by_wiedemann_franz_300K_W_per_m_K": 36, "plasma_energy_eV": 4.5, "plasma_energy_by_axis_eV": {"a": 4.9, "c": 3.7}, "root_mean_square_fermi_speed_1e6_m_per_s": 0.95, "states_of_both_spins_at_fermi_level_per_eV_per_atom": 0.14, "electron_phonon_coupling_lambda": 0.32, "transport_electron_phonon_coupling": 0.37, "phonon_energy_below_which_half_of_the_transport_coupling_lies_meV": 4.9, "phonon_energy_below_which_half_of_the_resistivity_at_77K_lies_meV": 4.5}, "ground_state": {"method": "r²SCAN", "program": "dft", "energy_above_hull_meV_per_atom": 21, "magnetic_order": "none"}, "notes_on_the_results": {"notes": ["The values aren't for the structure given, but for the one to which it relaxes again in PBEsol without spin–orbit coupling, where its volume is 1.5% smaller.", "In μΩ cm, the resistivity is 1207 times the transport coupling, λ_tr, over the square of the plasma energy in eV, times 0.98 for how fully 300 K excites the phonons, and times 0.96 for the rest: the current favours the states that scatter least, and the bands change within kT of the Fermi level. The rise with temperature and the value at 77 K are by Ziman's formula, which at 77 K lay 10 to 80% above the full Boltzmann equation in our tests.", "The wire is a square one along a, the best of three directions at right angles, whose walls scatter every electron diffusely. Wires in other directions may differ: in our two tests on cubic metals, they gave up to 7% more in NiAl, and about twice as much in ReO₃.", "The mean free path isn't scaled to the converged plasma energy, and its convergence with the mesh for the Fermi surface wasn't checked. With an eighth of the points on the mesh for the Fermi surface, the resistivity comes out within 1%, and the wire's differs by 1%. The full mesh's density of states is within 3% of the converged one. The phonons' own mesh wasn't refined. The phonons were calculated directly at none of the wavevectors that would double the primitive cell, so an instability there could be missed."]}, "run_times": {"this_property": ["PBEsol single point, 2 runs (7 atoms): 3 s (100 k-points) and 4 s (800 k-points) on 4 vCPUs (Intel Xeon 6975P-C).", "PBEsol relaxation (7 atoms, 324 k-points, 5 steps): 9 s on 4 vCPUs (Intel Xeon Platinum 8488C).", "PBEsol+SOC DFPT electron–phonon coupling with its ground state, Boltzmann resistivity and Eliashberg equations (7 atoms, 200 k-points, 25-point q-mesh, 5,400-point fine k- and q-mesh): 39 min on 60 vCPUs (Intel Xeon).", "Together these used 39 vCPU-hours."]}}